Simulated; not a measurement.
{"material": "amorphous Ni₅₅P₂₃Ta₁₇W₅", "nominal_atomic_percent": {"Ni": 55.0, "P": 23.0, "Ta": 17.0, "W": 5.0}, "how_its_cells_were_made": "The learned potential PET-MAD-S 1.6 cooled 6 melts of about 100 atoms (starting temperature 2000 to 2200 K) at 22 to 24 K/ps, with its pressure corrected to DFT's, to 45% of their starting temperature, and then to 300 K in a few ps. VASP, in r²SCAN at one k-point, without spin, then relaxed each glass's atoms and volume at 0 K. So fast a quench leaves more disorder than a real glass has, and the composition may really crystallise or unmix.", "cells": 6, "density": {"method": "The volume that VASP's r²SCAN gave after the learned potential's quench.", "known_error": "Against 31 measured amorphous metals it was 3% high on average, and its root-mean-square error in a change was 9%.", "g_per_cm3": 10.6}, "resistivity": {"method": "Calculated by the Kubo–Greenwood formula, in r²SCAN without spin, by our plane-wave PAW DFT code, at 500 eV on a shifted 3×3×3 mesh. The formula's delta function is broadened to a half-width of 0.1 eV at 1/e of its height. The cells' conductivities are averaged over the axes and then over the cells. The structure is VASP's relaxed one, with no thermal motion, so the temperature enters only by the Fermi function. Spin–orbit coupling, localisation beyond the cell, and a real sample's impurities, voids and surfaces are left out.", "known_error": "It narrowly missed our bar on 93 measured amorphous metals with under 40% of Mn, Fe and Co. It was about 10% low on average, and the root-mean-square error of the logarithm was 26% (32% among films), against 53% for one constant. By a split made afterwards, the 71 that are based on transition metals give 21% against 28%, with 83% of clearly different pairs in the right order, where our bar is 85%. All ten that measure over 300 µΩ cm came out at 0.4 to 0.7 of that. Only one of the 93 held nitrogen, and none was a boride or phosphide of an early transition metal.", "numerical_tests": "In tests on other cells, a 4×4×4 mesh moved seven resistivities by −2 to +7%. In PBEsol, 200 atoms moved three glasses' by about 1%, and raised a better conductor's by 19%. Our own sum on VASP's matrix elements agreed within 3% in three cells, in r²SCAN and PBEsol.", "at_300_k_microohm_cm": 189.0, "its_standard_error_over_the_cells": 7.0, "by_cell_microohm_cm": {"1": 195.0, "2": 211.0, "3": 161.0, "4": 199.0, "5": 194.0, "6": 184.0}, "at_other_broadenings_microohm_cm": {"0.05 eV": 192.0, "0.2 eV": 185.0, "0.4 eV": 181.0}, "notes_on_the_results": {"cautions": ["Among the checked alloys that were calculated at 100 to 200 µΩ cm, one constant did as well as this method (22%), so a small difference from another such alloy may not be real."]}}, "thermal_conductivity": {"method": "The electrons' part is from the same Kubo–Greenwood sums, in r²SCAN without spin, by our plane-wave PAW DFT code. The vibrations' part is by the harmonic theory of Allen and Feldman, in r²SCAN without spin, by our plane-wave PAW DFT code. That relaxed the atoms of cells 1 and 2 again, and found the force constants by perturbation theory, at 500 eV and Γ with the levels smeared by 0.2 eV. They were interpolated to 4×4×4 wavevectors, and the theory's delta function was given a standard deviation of 0.61 meV. The structure is frozen at every temperature. Anharmonicity and the long free paths of sound waves are left out.", "known_error": "It failed our check on 17 totals from laboratories, with a root-mean-square error of the logarithm of 44%, against 42% for a guess from one resistivity for all. Without one paper's three Fe–Sn films, whose values are indirect, those are 27 and 39%. By a split made afterwards, the seven non-magnetic ones, all bulk glasses of Zr or Pd, give 9 and 15%, but are too few to judge by. The electrons' part has the resistivity's error. In five non-magnetic glasses the vibrations' part was 0.4 to 0.8 of what the measured total leaves after the Wiedemann–Franz law. Only room temperature was compared.", "total_at_300_k_w_per_m_k": 4.41, "electrons_part_at_300_k_w_per_m_k": 3.85, "their_lorenz_number_v2_per_k2": 2.43e-08, "vibrations_part_at_300_k_w_per_m_k": 0.56, "total_by_temperature_w_per_m_k": {"100 K": 1.72, "150 K": 2.44, "200 K": 3.11, "250 K": 3.76, "300 K": 4.41, "400 K": 5.69, "500 K": 6.97, "600 K": 8.27}}, "thermopower": {"method": "The same Kubo–Greenwood sums, in r²SCAN without spin, by our plane-wave PAW DFT code.", "known_error": "It isn't converged in the mesh or the broadening, and halving or doubling that flipped its sign in about a third of 270 alloys. In three papers' nine glasses, eight of them based on Ca or Ga, its sign was right, and its root-mean-square error was 4 µV/K, against 6 for guessing zero. It didn't follow their changes with composition.", "at_300_k_microvolt_per_k": 2.2, "its_standard_error_over_the_cells": 1.0, "at_other_broadenings_microvolt_per_k": {"0.05 eV": 1.8, "0.2 eV": 1.5}}, "density_of_states": {"method": "Our sums over the same levels, in r²SCAN without spin, by our plane-wave PAW DFT code, each broadened by exp(−x²/s²) with s = 0.15 eV, and counting both spins.", "known_error": "It wasn't checked against measurements. A measured Sommerfeld coefficient is larger than the bare one, by the electrons' coupling to vibrations and spins.", "at_the_fermi_level_per_ev_and_atom": 0.6, "bare_sommerfeld_coefficient_mj_per_k2_and_mole_of_atoms": 1.4, "by_depth_below_the_fermi_level_per_ev_and_atom": {"0.5 eV": 0.85, "1 eV": 1.2, "1.5 eV": 1.65, "2 eV": 1.7, "2.5 eV": 1.63, "3 eV": 1.65, "3.5 eV": 1.42, "4 eV": 0.94, "4.5 eV": 0.5, "5 eV": 0.4, "5.5 eV": 0.57, "6 eV": 0.48, "6.5 eV": 0.37, "7 eV": 0.35, "7.5 eV": 0.34, "8 eV": 0.3}}, "thermodynamics": {"method": "Our harmonic sums over the modes of cells 1 and 2, in r²SCAN without spin, by our plane-wave PAW DFT code, at constant volume and with no part for electrons or spins.", "known_error": "They weren't checked against measurements. They leave out anharmonicity, expansion, the glass transition and the configurational entropy.", "heat_capacity_j_per_g_k": {"100 K": 0.171, "150 K": 0.226, "200 K": 0.257, "250 K": 0.274, "300 K": 0.285, "400 K": 0.297, "500 K": 0.303, "600 K": 0.306}, "vibrational_entropy_at_300_k_j_per_k_and_mole_of_atoms": 30.2, "zero_point_energy_mev_per_atom": 38.3}, "run_times": ["r²SCAN ground state and Kubo–Greenwood sums in our DFT code, 6 runs (100 atoms): 202 to 261 s each on 16 vCPUs (AMD EPYC).", "r²SCAN relaxation, perturbation theory and Allen–Feldman sums in our DFT code, 2 runs (100 atoms): 611 to 678 s each on 16 vCPUs (AMD EPYC)."]}